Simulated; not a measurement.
{"formula": "SiC", "space_group": "R3m", "property": "Bader charges", "method": {"name": "r²SCAN, with Bader's analysis of the density", "program": "our DFT code", "known_error": "In our tests on over 100 crystals, our DFT code's and VASP's mean charges of an element differed by 0.01 e in the median, and by about 0.3 e at most, in perchlorates, where our DFT code's match a calculation with all the electrons."}, "notes": ["A Bader charge is not an oxidation state: in a salt it's usually smaller, and in an alloy it also counts how the atoms share the space.", "Our own script averages the atoms' charges, and gives any maximum of the density on a bond between two like atoms of a non-metal or metalloid to those atoms.", "The remaining notes are on the crystal's structure and ground state.", "The gap in r²SCAN is typically 20 to 30% too narrow, by our tests."], "caution": "The crystal's structure or ground state is in some doubt; see the notes after the results.", "structure": {"cell": {"a": 3.079, "c": 60.41}, "sites": [["Si", "3a", 0, 0, 0], ["Si", "3a", 0, 0, 0.0834], ["Si", "3a", 0, 0, 0.2083], ["Si", "3a", 0, 0, 0.2917], ["Si", "3a", 0, 0, 0.4584], ["Si", "3a", 0, 0, 0.5833], ["Si", "3a", 0, 0, 0.7084], ["Si", "3a", 0, 0, 0.8333], ["C", "3a", 0, 0, 0.0312], ["C", "3a", 0, 0, 0.1146], ["C", "3a", 0, 0, 0.2395], ["C", "3a", 0, 0, 0.3229], ["C", "3a", 0, 0, 0.4896], ["C", "3a", 0, 0, 0.6147], ["C", "3a", 0, 0, 0.7397], ["C", "3a", 0, 0, 0.8646]], "relaxed_in": "r²SCAN", "starting_structure": "a measured one from the Crystallography Open Database"}, "values": {"mean_charges_e": {"Si": 2.88, "C": -2.88}, "mean_basin_volumes_Å3": {"Si": 4.3, "C": 16.4}}, "ground_state": {"method": "r²SCAN", "program": "our DFT code", "energy_above_hull_meV_per_atom": 0, "magnetic_order": "none"}, "notes_on_the_results": {"notes": ["The remaining notes are on the crystal's structure and ground state.", "One structure of this formula that might lie lower, SiC (a second form in space group R3m, with 98 atoms in its primitive cell), went uncalculated, so the energy above the hull may be too low."]}, "run_times": {"this_property": ["Our DFT code, r²SCAN single point with Bader charges (16 atoms, 289 k-points): 32 s on 4 vCPUs (AMD EPYC)."]}}